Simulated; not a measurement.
{"property": "capture of carriers at a defect's level", "host": "Hf₀.₅Zr₀.₅O₂ in hafnia's polar orthorhombic form, with Hf and Zr in alternate (001) planes", "formula": "HfZrO4", "space_group": "Pc", "defect": "La on a site of Hf next to Sr on a site of Hf", "symbol": "La_Hf–Sr_Hf", "level": "(-2/-3)", "series": ["Capture at the levels of La_Hf–Sr_Hf in Hf₀.₅Zr₀.₅O₂ in hafnia's polar orthorhombic form, with Hf and Zr in alternate (001) planes", "Capture at the (-2/-3) level of La_Hf in Hf₀.₅Zr₀.₅O₂ in hafnia's polar orthorhombic form, with Hf and Zr in alternate (001) planes, alone and with a neighbouring defect", "Capture at the (-2/-3) level of Sr_Hf in Hf₀.₅Zr₀.₅O₂ in hafnia's polar orthorhombic form, with Hf and Zr in alternate (001) planes, alone and with a neighbouring defect"], "method": "Every value is calculated by DFT, and not measured, in our plane-wave PAW DFT code. Each is under its method's name: the screened hybrid HSE06; DD-r²SCAN, which is r²SCAN with a share of 1/ε∞ = 0.205 of unscreened exact exchange; the middle-range hybrid HISS; or plain r²SCAN, whose gap is too narrow. The cell has 144 sites, on r²SCAN's lattice, with one mean-value k-point and smooth cutoffs centred on 510 eV (HSE06 and HISS) and 540 eV (DD-r²SCAN and r²SCAN). Each charge's start came from a search of many sites, shapes and spins in r²SCAN and HSE06, on an earlier build. HSE06 relaxed those starts. To find two states that a downhill path joins, one charge's structure is then given the other charge and relaxed. Each method relaxed both states at those spins, and followed each along the line through the minima, with closed shells kept unpolarised. Lower electronic states were searched for at both minima's structures, and not at the other points. The points take a looser SCF tolerance than the default, which moved a test's energy by under 0.2 meV. Where the carrier leaves its orbital on the defect, the difference of the two curves is extended as a straight line. Levels have Kumagai and Oba's correction (Phys. Rev. B 89, 195205), and count from that method's own band edges. The ions beyond the cell are added, as a second vibration that a point charge displaces, to the relaxation energies, Huang–Rhys factors, light, barriers and cross-sections. Cross-sections follow Alkauskas, Yan and Van de Walle (Phys. Rev. B 90, 075202), on each method's anharmonic curves. All take HSE06's electron–phonon coupling with the bands within 26 meV of the edge, uncorrected for the cell's charge, and a point charge's Sommerfeld factor at HSE06's harmonic mean mass. That analysis is by our own code. There is no spin–orbit coupling, dispersion term, vibrational entropy or narrowing of the gap by vibrations.", "lab_check": {"result": "This kind missed most of the marks that were set before it was compared with measurements. Only its levels passed. The figures are HSE06's, mostly for Si, Ge and GaN, and no gate oxide or silicon nitride was checked.", "levels": "Passed in HSE06 and DD-r²SCAN, and missed in the other two. 55 of 57 were found, and missed by 0.13 eV on average (10% of the gap), and by up to 0.67. DD-r²SCAN's missed by 0.13, HISS's by 0.18 and r²SCAN's by 0.28. Differences within a host missed by 0.14 eV, which is 90% of their mean size, though those over 0.2 eV had the right sign in 93% of pairs. The only three in oxides (Ga₂O₃ and ZnO) were all about 0.4 eV too shallow (34 to 71% of their depth). HSE06's gaps of GaN and AlN are 8% too narrow, and the other hybrids' 5 to 16% too wide. Oxides' gaps may be further off.", "relaxation_energies": "Missed. 20 were too large by 0.17 eV on average (53% of the measured mean), as an offset and not a factor, and the other hybrids' were larger still. In GaN about 0.07 eV of that comes from how the measured ones are defined. Changes within a host were good to 28%, and those over 0.1 eV had the right sign in 96% of pairs. Ten phonon energies were 37% too low, largely as they leave out the ions beyond the cell.", "light": "Missed. All 16 energies were too low, by 0.45 eV on average (17%; DD-r²SCAN's missed by 12% and HISS's by 11%) and by up to 1.3 in ZnO, though changes over 0.2 eV within a host all had the right sign. Ten widths in GaN were within 11% on average, but their order was unreliable.", "cross_sections": "Missed badly. 30 of 44 got a value. The 16 that release under three times their relaxation energy were off by a median factor of 10, and by up to 10⁵. The other 14 were off by a median factor of about 6,000, and by up to 10¹⁰ or more, nearly all too low, as were all 7 at attractive centres.", "barriers": "Missed. The cross-sections' own had a value for only 11, which missed by 0.02 eV on average, or as much as their size. Of the 16 classical barriers on the curves, 8 were under 0.1 eV, and the rest were 0.12 to 2.3 eV. So a high barrier or a small cross-section here doesn't show that the real capture is slow."}, "known_error": "A random sample, of 69 levels of 25 defects, was repeated in HSE06 in a cell about twice as large, at one k-point. In gaps over 2 eV the levels moved by 0.3% of the gap on average, the relaxation energies by 1.5% of their mean and the barriers by 5% of theirs. In narrower gaps those were 1.3%, 7% and 27%, the last mostly in a few cases. Cross-sections typically moved under twofold, but at worst by over 10⁵ (in Ge). By the later, fuller set of those repeats, about one in nine distances between the minima, and one in seven Huang–Rhys factors, moved by 10% or more. Searching 26 crossings in all coordinates changed their barriers by about 20% of their mean, and lowered 5 by over 0.1 eV. In a small cell, VASP's HSE06 repeated 172 sums of the two relaxation energies to 0.3% of their mean in the wider gaps, and to 0.5% in the narrower. In one more it ended in another electronic state, and was 55% higher. A barrier that rests on an extended curve is rough. Searching 61 defects again, with three times the random moves, found a lower state at 7 of their 183 stable charges (4%).", "definitions": "Q is the mass-weighted distance along the straight line from the higher charge's minimum (x = 0) to the lower's (x = 1). A charge's relaxation energy is its energy at the other's structure above its own minimum. Its phonon energy is from the cell's curvature along Q about that minimum, and its Huang–Rhys factor counts the phonons in its relaxation. A barrier on the curves is the least classical energy at which the two states meet, with the carrier at its band's edge. Tunnelling or a crossing off the line can make a real activation energy far lower, and a repulsive centre's field adds to it. Marcus's is (released − λ)²/4λ, for the mean relaxation energy λ, where the two are within twofold. A capture is inverted if it releases more than the final charge's relaxation energy. Light's energies are vertical ones, between the level and that band's edge. They're given where they lie in the gap and both charges keep the carrier on the defect, and don't show that it glows. A width is at half height, for a Gaussian. It takes one vibration along the line for all those in the cell, and so is narrower than they would give wherever soft and stiff ones both take part. A cross-section is for direct capture by many phonons alone, into one final structure, and is the coefficient over √(3kT/m), with the density-of-states mass. It leaves out capture through excited or hydrogen-like states, other vibrations, Auger capture and light, so a real one can be far larger. The carrier is taken to be in its band, though many oxides trap holes by themselves. A host's atom between the sites, with an empty site beside it, has sometimes just swung aside by about 1 Å, with its bonds whole. A small v is a vacancy.", "notes_with_values_in_HSE06_unless_they_name_another_method": ["In this host HSE06 traps a hole with no defect, about 0.35 eV from its band's edge. So a defect binds one only by as much as its level is deeper than that.", "Some of these results are doubtful; see the notes after them."], "band_gap_eV": {"HSE06": 5.62, "DD-r²SCAN": 6.33, "HISS": 6.49, "r²SCAN": 4.47}, "level_above_valence_band_eV": {"HSE06": 1.14, "DD-r²SCAN": 1.51, "HISS": 1.6, "r²SCAN": 0.5}, "distance_between_the_minima_u½Å": {"HSE06": 3.27, "DD-r²SCAN": 3.28, "HISS": 3.3, "r²SCAN": 3.05}, "longest_move_of_an_atom_Å": {"HSE06": 0.3, "DD-r²SCAN": 0.31, "HISS": 0.31, "r²SCAN": 0.28}, "part_of_each_relaxation_energy_from_ions_beyond_the_cell_eV": 0.29, "states": [{"charge": -2, "net_spin_μB": 1, "structure_in_HSE06": "One Sr lies on a 7-fold site of Hf, with 8 O at 2.31 to 2.97 Å. One La lies on a 7-fold site of Hf, with 8 O at 2.24 to 3.01 Å. Those two atoms are 3.68 Å apart.", "relaxation_is_a_rough_one_from_an_extended_curve_in": "r²SCAN", "relaxation_energy_eV": {"HSE06": 1.1, "DD-r²SCAN": 1.22, "HISS": 1.47, "r²SCAN": 0.94}, "phonon_energy_meV": {"HSE06": 31, "DD-r²SCAN": 32, "HISS": 33, "r²SCAN": 27}, "Huang_Rhys_factor": {"HSE06": 30.0, "DD-r²SCAN": 33.0, "HISS": 39.0, "r²SCAN": 28.0}}, {"charge": -3, "net_spin_μB": 0, "structure_in_HSE06": "One Sr lies on a 7-fold site of Hf, with 8 O at 2.24 to 2.98 Å. One La lies on a 7-fold site of Hf, with 8 O at 2.25 to 3.02 Å. Those two atoms are 3.63 Å apart.", "relaxation_energy_eV": {"HSE06": 1.67, "DD-r²SCAN": 1.71, "HISS": 1.81, "r²SCAN": 1.4}, "phonon_energy_meV": {"HSE06": 32, "DD-r²SCAN": 32, "HISS": 33, "r²SCAN": 31}, "Huang_Rhys_factor": {"HSE06": 47.0, "DD-r²SCAN": 48.0, "HISS": 49.0, "r²SCAN": 40.0}}], "electron_capture": {"reaction": "La_Hf–Sr_Hf(-2) + e⁻ → La_Hf–Sr_Hf(-3)", "centre": "repulsive", "energy_released_eV": {"HSE06": 4.48, "DD-r²SCAN": 4.82, "HISS": 4.9, "r²SCAN": 3.96}, "Marcus's_barrier_eV": {"HSE06": 1.72, "DD-r²SCAN": 1.91, "HISS": 1.62, "r²SCAN": 1.66}, "emitted_light_eV": {"HSE06": 2.8, "DD-r²SCAN": 3.1, "HISS": 3.09, "r²SCAN": 2.56}, "its_width_at_0_K_eV": {"HSE06": 0.65, "DD-r²SCAN": 0.65, "HISS": 0.67, "r²SCAN": 0.61}, "absorbed_light_that_frees_the_carrier_eV": {"HSE06": 5.58, "DD-r²SCAN": 6.04, "HISS": 6.36}, "direct_multiphonon_cross_section_at_300_K_cm²": {"HSE06": "under 1e-24", "DD-r²SCAN": "under 1e-24", "HISS": "under 1e-24", "r²SCAN": "under 1e-24"}, "in_HSE06": {"coupling_eV_per_u½Å": 0.024, "coupling_taken_at": "La_Hf–Sr_Hf(-2)", "Sommerfeld_factor_at_300_K": 0.0004}}, "hole_capture": {"reaction": "La_Hf–Sr_Hf(-3) + h⁺ → La_Hf–Sr_Hf(-2)", "centre": "attractive", "energy_released_eV": {"HSE06": 1.14, "DD-r²SCAN": 1.51, "HISS": 1.6, "r²SCAN": 0.5}, "barrier_rests_on_an_extended_curve_in": "HSE06, DD-r²SCAN, HISS and r²SCAN", "barrier_on_the_curves_eV": {"HSE06": 0.0, "DD-r²SCAN": 0.01, "HISS": 0.0, "r²SCAN": 0.06}, "Marcus's_barrier_eV": {"HSE06": 0.01, "DD-r²SCAN": 0.0, "HISS": 0.0, "r²SCAN": 0.1}, "emitted_light_eV": {"DD-r²SCAN": 0.29, "HISS": 0.13}, "absorbed_light_that_frees_the_carrier_eV": {"HSE06": 2.82, "DD-r²SCAN": 3.23, "HISS": 3.41, "r²SCAN": 1.91}, "doubts_on_the_cross_section": "A value over 1.7e-14 cm² passes what s-wave scattering allows at 300 K, so it only shows that the capture is very fast.", "direct_multiphonon_cross_section_at_300_K_cm²": {"HSE06": 3.7e-14, "DD-r²SCAN": 3.7e-14, "HISS": 4.1e-14, "r²SCAN": 5e-15}, "its_range_among_the_hybrids_in_decades": 0.0, "in_HSE06": {"coupling_eV_per_u½Å": 0.0068, "coupling_taken_at": "La_Hf–Sr_Hf(-2)", "Sommerfeld_factor_at_300_K": 27.0, "coefficient_at_300_K_cm³_per_s": 2.7e-07, "cross_section_cm²": {"150 K": 8.4e-14, "450 K": 2.2e-14}, "its_activation_energy_near_300_K_eV": -0.03}}, "agreement_between_methods": {"the_level_lies": {"in the gap's lower half": "HSE06, DD-r²SCAN, HISS and r²SCAN"}, "the_lower_barrier_on_the_curves_is": {"the hole's": "HSE06, DD-r²SCAN, HISS and r²SCAN"}, "the_electron's_capture_is": {"inverted": "HSE06, DD-r²SCAN, HISS and r²SCAN"}, "the_hole's_capture_is": {"inverted": "HSE06, DD-r²SCAN and HISS", "not inverted": "r²SCAN"}, "range_of_λ_among_the_hybrids_as_percent_of_its_mean": 17}, "atoms_in_HSE06": {"orbital_that_takes_the_carrier": "By Löwdin's projections at x = 0.5 and one k-point, which can make like atoms differ, it has 48% on O3 (mostly p) and 29% on O13 (mostly p), and 11% on the half of the atoms that is furthest from the defect.", "bonds_and_near_distances_that_change_most_Å_from_-2_to_-3": ["O3–O13 2.06 → 2.41", "Zr1–O16 2.172 → 2.297", "Zr1–O3 2.093 → 1.977", "Zr2–O13 2.174 → 2.059", "Hf1–O15 2.058 → 2.147", "Hf1–O3 2.083 → 2.009", "O3–Sr1 2.308 → 2.242"], "columns": "atom | place at x = 0, in Å from the defect's middle | move to x = 1, in Å | moments at x = 0 and 1, in μB | Bader charges likewise", "nearest_atoms": ["Sr1 | -1.32 -1.28 0.00 | 0.03 0.05 0.02 | 0.04 0.00 | 1.60 1.59", "La1 | 1.32 1.28 0.00 | 0.01 0.01 0.00 | 0.00 0.00 | 2.18 2.18", "O1 | 0.49 3.17 -0.86 | 0.00 0.01 -0.01 | 0.00 0.00 | -1.36 -1.36", "O2 | -0.02 0.15 1.46 | 0.03 0.04 0.04 | 0.01 0.00 | -1.35 -1.35", "O4 | -2.74 0.01 1.32 | 0.00 0.02 0.02 | 0.00 0.00 | -1.37 -1.37", "O5 | -0.15 0.20 -1.50 | 0.01 0.02 0.00 | 0.00 0.00 | -1.37 -1.38", "O6 | 3.30 2.34 -0.88 | 0.00 0.00 0.00 | 0.00 0.00 | -1.36 -1.37", "O7 | 0.67 -2.27 -0.95 | 0.01 0.02 0.02 | 0.00 0.00 | -1.36 -1.36", "O8 | 2.05 2.29 2.06 | 0.01 0.01 -0.01 | 0.00 0.00 | -1.35 -1.35", "O9 | -0.58 -2.23 2.11 | 0.00 0.02 0.02 | 0.00 0.00 | -1.33 -1.33", "O10 | 2.64 -0.25 -1.39 | 0.00 0.00 0.00 | 0.00 0.00 | -1.39 -1.39", "O11 | 2.78 -0.18 1.31 | 0.00 0.01 0.00 | 0.00 0.00 | -1.37 -1.38", "O12 | -2.92 0.00 -1.40 | -0.01 0.02 0.01 | 0.00 0.00 | -1.37 -1.37", "Hf1 | -3.94 -3.84 0.01 | 0.12 -0.02 -0.10 | 0.00 0.00 | 2.76 2.76", "Zr1 | -1.44 -3.85 -2.74 | -0.08 0.02 0.10 | 0.00 0.00 | 2.71 2.71", "O13 | -2.76 -5.18 -1.30 | -0.02 -0.15 -0.04 | 0.35 0.00 | -1.17 -1.39", "O14 | 3.27 -2.87 -0.72 | 0.00 0.00 0.00 | 0.00 0.00 | -1.38 -1.38", "O15 | -5.26 -4.80 1.25 | 0.02 0.02 -0.03 | 0.00 0.00 | -1.39 -1.40", "O16 | 0.10 -4.82 -3.92 | 0.00 -0.02 0.02 | 0.00 0.00 | -1.39 -1.39", "Zr2 | -4.18 -6.19 -2.60 | 0.02 0.00 0.00 | 0.02 0.00 | 2.72 2.72"]}, "curves_in_HSE06": {"columns": "x | Q in u½Å | the cell's energy in eV above its own minimum, of La_Hf–Sr_Hf(-2) | of La_Hf–Sr_Hf(-3). Brackets mark a point that the curve leaves out, as one charge's electrons are changing their state there or before it, and a dash one that wasn't obtained.", "points": ["-1.34 | -4.39 | 2.598 | (7.721)", "-1.00 | -3.27 | 1.408 | 5.782", "-0.67 | -2.19 | 0.614 | 4.023", "-0.35 | -1.14 | 0.160 | 2.584", "0.00 | 0.00 | 0.000 | 1.389", "0.25 | 0.82 | 0.074 | 0.767", "0.50 | 1.64 | 0.278 | 0.335", "0.75 | 2.46 | 0.574 | 0.082", "1.00 | 3.27 | (0.814) | 0.000", "1.32 | 4.34 | (0.944) | 0.134", "1.69 | 5.53 | (1.388) | 0.594", "2.06 | 6.76 | (2.168) | 1.396", "2.46 | 8.05 | – | 2.598"]}, "host_crystal": {"primitive_cell_Å": ["0.0000 5.0511 0.0000", "-0.0077 0.0000 5.0781", "5.2654 0.0000 -0.0080"], "supercell_matrix": [[-2, 1, -1], [1, -2, -1], [-1, -2, 1]], "nearest_image_Å": 12.5, "means_over_directions_in_r²SCAN": {"optical_permittivity": 4.88, "static_permittivity": 23.6, "mean_longitudinal_optical_phonon_meV": 83}, "masses_of_one_band_and_valley_in_HSE06": {"electron": {"density_of_states": 1.8, "harmonic_mean": 1.8}, "hole": {"density_of_states": 2.5, "harmonic_mean": 1.7}}}, "notes_on_the_results": {"notes_with_values_in_HSE06_unless_they_name_another_method": ["La_Hf–Sr_Hf(-2) is never the lowest charge (a negative U), by at least 0.22 eV: -1 and -3 are equal at 1.36 eV from the valence band's edge.", "In the search for starts this pair at -2 and -3 lay above its separated parts at every Fermi level, so there it isn't bound, and would last only while they can't move.", "In HSE06 and DD-r²SCAN the carrier changes its orbital on the defect between the minima. The curves keep to one orbital, so barriers beyond that change are less sure."]}, "run_times": ["HSE06 relaxation and search for lower electronic states in our DFT code, 3 runs (144 atoms): 28 to 39 s each on one H100.", "HSE06 in our DFT code: both charges' relaxations, the points of both curves, and the searches for lower electronic states (144 atoms): 240 s on one H100.", "HSE06 relaxation of the perfect supercell, and band edges in the primitive cell, in our DFT code (144 atoms): 24 s on one H200.", "HSE06 electron–phonon couplings with the band edges in our DFT code (144 atoms): 144 s on one H100.", "DD-r²SCAN in our DFT code: both charges' relaxations, the points of both curves, and the searches for lower electronic states (144 atoms): 302 s on one H100.", "DD-r²SCAN relaxation of the perfect supercell, and band edges in the primitive cell, in our DFT code (144 atoms): 24 s on one H200.", "HISS in our DFT code: both charges' relaxations, the points of both curves, and the searches for lower electronic states (144 atoms): 295 s on one H100.", "HISS relaxation of the perfect supercell, and band edges in the primitive cell, in our DFT code (144 atoms): 34 s on one H200.", "r²SCAN in our DFT code: both charges' relaxations, the points of both curves, and the searches for lower electronic states (144 atoms): 914 s on 32 vCPUs (Intel Xeon 6975P-C).", "r²SCAN relaxation of the perfect supercell, and band edges in the primitive cell, in our DFT code (144 atoms): 17 s on 32 vCPUs (AMD EPYC)."]}